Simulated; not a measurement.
{"formula": "Bi2O3", "space_group": "Pccn", "property": "electronic permittivity and Born charges", "method": {"name": "HSE06 perturbation theory, with the ions held, on the structure from r²SCAN", "program": "dft", "known_error": "In our tests of HSE06 on 19 crystals without moments, the electronic permittivity was typically 2% from the measured one, and at worst 35% too low."}, "notes": ["The indices and the reflectance, at normal incidence, hold well below the gap and above the vibrations, and the polarisability is by Clausius and Mossotti's relation. A single permittivity is a mean over directions, and the single index and the reflectance follow from the mean electronic permittivity. The principal indices are listed lowest first, and the birefringence is their spread.", "Tensors have x along a and y in the plane of a and b, and a Born tensor is that of the atom at its site's listed position, with a row for each direction of the field. An element's sites are numbered in the structure's order.", "The structure's stability wasn't tested in HSE06.", "The values leave out spin–orbit coupling."], "structure": {"cell": {"a": 5.118, "b": 12.688, "c": 5.601}, "sites": [["Bi", "8e", 0.0418, 0.1261, 0.1823], ["O", "4c", 0.25, 0.25, 0.4902], ["O", "8e", 0.1255, 0.0575, 0.8342]], "relaxed_in": "r²SCAN", "starting_structure": "a measured one from the Crystallography Open Database"}, "values": {"electronic_permittivity": 4.87, "refractive_index": 2.21, "principal_refractive_indices": [2.1, 2.232, 2.286], "birefringence": 0.186, "reflectance_below_the_gap": 0.142, "electronic_polarisability_Å3_per_formula_unit": 12.2, "electronic_permittivity_tensor": [[4.41, 0, 0], [0, 5.22, 0], [0, 0, 4.98]], "born_charges_e": [{"site": "Bi", "mean": 3.89, "tensor": [[3.04, 0.97, 0.08], [1.08, 4.62, 0.03], [0.6, 0.05, 4.02]]}, {"site": "O1", "mean": -2.73, "tensor": [[-1.73, 0.67, 0], [0.97, -3.78, 0], [0, 0, -2.68]]}, {"site": "O2", "mean": -2.53, "tensor": [[-2.17, -0.97, 0.58], [-0.81, -2.73, -0.32], [1.21, -0.07, -2.68]]}]}, "measured": ["Measured on Bi2O3 (P21/c): refractive index 2.45 (at 589 nm).", "Measured on Bi2O3 (monoclinic, P21/c): refractive index 2.45 (at 589 nm, only one index listed).", "Measured on Bi2O3 (α (bismite), P21/c): refractive index 2.42 (at 589 nm)."], "ground_state": {"method": "r²SCAN", "program": "dft", "energy_above_hull_meV_per_atom": 0, "magnetic_order": "none"}, "notes_on_the_results": {"notes": ["The field's k-mesh was a little too coarse. So the response is corrected by two thirds of the change that r²SCAN shows from that mesh to a converged one, since HSE06's electronic permittivity changed by about that share in our tests. Uncorrected, its mean is 4.83.", "The remaining notes are on the crystal's structure and ground state.", "Without spin–orbit coupling, a wide gap in r²SCAN of an oxide of Bi is typically within about 10% of the measured edge of absorption."]}, "run_times": {"this_property": ["HSE06 single point (20 atoms, 18 k-points): 80 s on 16 vCPUs (AMD EPYC).", "HSE06 DFPT permittivity and Born charges with their ground state (20 atoms, 18 k-points): 28 min on 16 vCPUs (AMD EPYC).", "r²SCAN DFPT permittivity and Born charges with their ground state, 2 runs (20 atoms): 48 s (18 k-points) and 2.8 min (48 k-points, 192-point k-mesh for the field's response in a reduced basis) on 16 vCPUs (AMD EPYC).", "Together these used 8.7 vCPU-hours."]}}